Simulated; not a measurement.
{"formula": "MgPtIn", "space_group": "P-62m", "property": "electric field gradients and quadrupole couplings", "method": {"name": "r²SCAN", "program": "dft", "known_error": "These runs use's own PAW data, which differ from the ground state's."}, "notes": ["The gradients are for atoms at rest. Vzz is the tensor's principal value of largest size. A coupling is the size of eQVzz/h, for the isotope's tabulated quadrupole moment Q (Stone, IAEA, INDC(NDS)-0833, 2021). A site's number counts its element's sites in the structure's order.", "Spin–orbit coupling is left out, which can move the gradients at and beside Pt and In. In our tests it moved some heavy elements' by next to nothing, and Bi's in Bi₂Se₃ by over half."], "caution": "Some of these results are doubtful; see the notes after them.", "structure": {"cell": {"a": 7.465, "c": 3.548}, "sites": [["Mg", "3f", 0.3916, 0, 0], ["Pt", "1a", 0, 0, 0], ["Pt", "2d", "1/3", "2/3", 0.5], ["In", "3g", 0.7226, 0, 0.5]], "relaxed_in": "r²SCAN", "starting_structure": "a calculated one from the Alexandria database"}, "values": {"sites": {"Mg": {"Vzz_1e21_V_per_m2": -0.54, "asymmetry": 0.34, "isotope": "25Mg", "quadrupole_coupling_size_MHz": 2.6, "highest_NQR_line_MHz": 0.764}, "Pt1": {"Vzz_1e21_V_per_m2": 17.8, "asymmetry": 0.0, "Vzz_axis": "along c"}, "Pt2": {"Vzz_1e21_V_per_m2": 10.7, "asymmetry": 0.0, "Vzz_axis": "along c"}, "In": {"Vzz_1e21_V_per_m2": 7.2, "asymmetry": 0.92, "isotope": "115In", "quadrupole_coupling_size_MHz": 134, "highest_NQR_line_MHz": 20.8}}}, "ground_state": {"method": "r²SCAN", "program": "dft", "energy_above_hull_meV_per_atom": 42, "magnetic_order": "none"}, "notes_on_the_results": {"notes": ["By Löwdin's projections in the DFT code, Pt1's d orbitals hold 9.19 electrons, and dxy + dx²−y² − (dxz + dyz)/2 − dz² is +0.05, with z along the axis of Vzz; Pt2's d orbitals hold 9.34 electrons, and dxy + dx²−y² − (dxz + dyz)/2 − dz² is −0.13, with z along the axis of Vzz. These counts move charge from anions to cations, so they compare only between sites with like neighbours, and to about 0.03 electron. A positive imbalance makes Vzz more positive, but uneven p orbitals, which aren't counted, often outweigh it.", "The gradient at Pt1 and Pt2 is what is left of large parts that cancel.", "At Mg and In, a coarser mesh of k-points may change the gradient by up to a quarter, or by 0.04 × 10²¹ V/m² where it is small.", "We haven't compared a gradient at Pt1 and Pt2 with measurement, so the known error doesn't cover it.", "Where the asymmetry is near 1, Vzz's sign and axis say little.", "The remaining notes are on the crystal's structure and ground state.", "Another structure of this formula, one from Alexandria in space group F-43m, lies 29 meV per atom below the crystal."]}, "run_times": {"this_property": ["r²SCAN single point with electric field gradients (9 atoms, 2,783 k-points): 97 s on 4 vCPUs (Intel Xeon).", "r²SCAN single point with electric field gradients on a coarser k-mesh as a check (9 atoms, 1,458 k-points): 92 s on 4 vCPUs (Intel Xeon).", "r²SCAN single point (9 atoms, 686 k-points): 18 s on 4 vCPUs (AMD EPYC).", "Together these used 14 vCPU-minutes."]}}